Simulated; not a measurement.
{"formula": "Cs3RbK2As2", "space_group": "P3m1", "property": "Bader charges", "method": {"name": "r²SCAN+rVV10, with Bader's analysis of the density", "program": "our DFT code", "known_error": "In our tests on over 100 crystals, our DFT code's and VASP's mean charges of an element differed by 0.01 e in the median, and by about 0.3 e at most, in perchlorates, where our DFT code's match a calculation with all the electrons."}, "notes": ["A Bader charge is not an oxidation state: in a salt it's usually smaller, and in an alloy it also counts how the atoms share the space.", "Our own script averages the atoms' charges, and gives any maximum of the density on a bond between two like atoms of a non-metal or metalloid to those atoms."], "caution": "The crystal's structure or ground state is in some doubt; see the notes after the results.", "values": {"mean_charges_e": {"Cs": 0.6, "Rb": 0.68, "K": 0.7, "As": -1.94}, "mean_basin_volumes_Å3": {"Cs": 43.2, "Rb": 33.5, "K": 26.6, "As": 59.1}}, "structure": {"cell": {"a": 5.871, "c": 11.281}, "sites": [["Cs", "1a", 0, 0, 0], ["Cs", "1a", 0, 0, 0.3325], ["Cs", "1b", "1/3", "2/3", 0.5037], ["Rb", "1b", "1/3", "2/3", 0.8351], ["K", "1c", "2/3", "1/3", 0.1609], ["K", "1c", "2/3", "1/3", 0.6717], ["As", "1a", 0, 0, 0.6713], ["As", "1b", "1/3", "2/3", 0.1632]], "relaxed_in": "r²SCAN+rVV10", "starting_structure": "a calculated one from the Open Quantum Materials Database"}, "ground_state": {"method": "r²SCAN+rVV10", "program": "our DFT code", "energy_above_hull_meV_per_atom": 3, "magnetic_order": "none"}, "notes_on_the_results": {"notes": ["The remaining notes are on the crystal's structure and ground state.", "In r²SCAN+rVV10, a gap as narrow as this crystal's is often half the real one, or less."]}, "run_times": {"this_property": ["Our DFT code, r²SCAN+rVV10 single point with Bader charges (8 atoms, 196 k-points): 43 s on 4 vCPUs (Intel Xeon)."]}}